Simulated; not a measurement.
{"formula": "Cs3TlMn2Cl8", "space_group": "P-3m1", "property": "band gap", "method": {"name": "HSE06, without phonons or spin–orbit coupling, but for the values that name the coupling", "program": "dft", "known_error": "In our tests on 44 magnetic insulators of 3d metals, HSE06 missed the measured gap, mostly an edge of absorption, by 0.7 eV on average, and was usually too wide."}, "notes": ["Excitations within a partly filled d shell can absorb light far below this gap.", "That is with the moments along c, and is only an estimate, since a magnet's band edges may be other states in the two methods.", "The remaining notes are on the crystal's structure and ground state.", "r²SCAN+U+rVV10 can choose the wrong magnetic order, or give one to a crystal that really has none."], "values": {"band_gap_eV": 4.9, "gap_type": "indirect", "valence_top_at": "K", "conduction_bottom_at": "L", "least_direct_gap_eV": 4.96, "least_direct_gap_at": "M", "band_gap_with_spin_orbit_eV": 4.63, "sizes_of_the_largest_moments_within_atomic_spheres_μB": {"Mn": 4.28}}, "structure": {"cell": {"a": 7.476, "c": 9.855}, "sites": [["Cs", "1a", 0, 0, 0], ["Cs", "2d", "1/3", "2/3", 0.385], ["Tl", "1b", 0, 0, 0.5], ["Mn", "2d", "1/3", "2/3", 0.8179], ["Cl", "2d", "1/3", "2/3", 0.0516], ["Cl", "6i", 0.1706, 0.8294, 0.7077]], "relaxed_in": "r²SCAN+U+rVV10 (U = 1.7 eV on Mn)", "starting_structure": "a calculated one from the Alexandria database"}, "ground_state": {"method": "r²SCAN+U+rVV10", "program": "dft", "energy_above_hull_meV_per_atom": 81, "band_gap_eV": 4.26, "band_gap_with_spin_orbit_eV": 3.99, "magnetic_order": "antiferromagnetic"}, "notes_on_the_results": {"notes": ["The gap with spin–orbit coupling is HSE06's, less the 0.27 eV that the coupling takes from the gap in r²SCAN+U+rVV10 on this structure."]}, "run_times": {"this_property": ["HSE06 single point with band energies (14 atoms, 18 k-points, bands at 2 k-points, spin-polarised): 55 s on 16 vCPUs (Intel Xeon)."]}}